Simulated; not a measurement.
{"step": "MoCl5* → MoCl4* + Cl*", "covered_by": "CH3*, 8 in the cell, or 7.2 a nm²", "face": "Mo(321)", "about": "Part of a network of reactions for the thermal atomic layer deposition of Mo on itself. The slab was cut from the crystal at rev-vdW-DF2's lattice (a = 3.149 Å), and is 8.2 Å thick, with its lowest 45% of atoms held. It has narrow (110) terraces, between close-packed steps. In rev-vdW-DF2's tests of this slab with Cl, CO and an adatom, a finer k-mesh than the energies' moved an energy of adsorption by up to 0.02 eV (0.9%), a wider cell (where the site was the same) by 0.010 eV (0.5%), and more held layers by 0.007 eV (0.4%), where the percentages are of those energies' mean size.", "method": "Plane-wave PAW DFT in our DFT code. rev-vdW-DF2 made the structures and vibrations, from starts that learned potentials proposed, and r²SCAN+rVV10, optB88-vdW and RPBE are single points on those structures. optB88-vdW is close kin to rev-vdW-DF2, so their agreement shows little. RPBE has no dispersion, so it binds large fragments too weakly, to the slab and to each other. A star marks what is adsorbed. Energies are electronic, with no zero-point energy unless they say so. PET-MAD ran with D3 dispersion. The slab is Mo66, with its lowest 30 atoms held, in a cell of 1.11 nm² by 25 Å, with a dipole correction. Its k-mesh is 2×2 shifted for structures and 3×3 for energies, which are extrapolated from a Gaussian smearing of 0.2 eV. Each energy had a search for lower electronic states. rev-vdW-DF2's also tested for a magnet, and the other methods have spin only where it found one. In a bond or a structure the slab's atoms are marked (s) and the layer's (l), and z is from the slab's highest atom under the layer alone. Atoms count as bonded within 1.22 times the sum of their covalent radii plus 0.1 Å, and hollows of different stacking aren't told apart. Wavenumbers are with the slab held still, so by the reduced mass the stretch of a bond to one of its atoms is too low, by up to about half where that atom is much the lighter. The layer is held still too, so the stretch of a heavy atom's bond to one of its light atoms can be several times too low. The layer's copies are spectators, and whatever the equation names is added to them. Every structure has that same count, which stay whole on the slab but are arranged anew, and its energy is taken against the layer alone, as its own search arranged it, which needn't be the lowest way. What is added can squeeze the spectators into the rest of a small cell, which can cost more than on a wide face at this coverage. Only a metal atom that is added, bare or in a complex, may bond to spectators, and not if one of its ligands is their like. Any other bond to one counts as another species, and so as another step. Whether such a layer would form, or last at a process's temperature, isn't tested here. Each reactant and product is at its lowest found, in a cell of its own with the whole layer. But MoCl5* was sought by landing the free molecule, so a lower form may lie behind a barrier. A path may pass through such a form, and the values still count from the given one.", "the_layer_alone_in_rev-vdW-DF2": {"copies_by_their_bonds": {"C to 2 Mo": 6, "C to 3 Mo": 2}}, "search": "The learned potential PET-MAD began 18 scans and 40 guesses with the bonds half made, tried tops in 80 further arrangements of the spectators, and refined the lowest. A further search put DFT's top on the clean face among the spectators. DFT tried only the lowest few paths, and a lower one may exist. Moves between sites, of the spectators too, are taken to be faster than the step.", "known_errors": ["Against 15 barriers of small molecules on Ru, Rh, Ir and NiAl, derived from measurements (three are those of functionals that match molecular beams, one of them RPBE), the mean absolute error was 0.41 eV (46% of the mean size) in rev-vdW-DF2, 0.50 (55%) in r²SCAN+rVV10, 0.35 (39%) in optB88-vdW and 0.16 (18%) in RPBE. On average rev-vdW-DF2 put the 7 from the gas 0.56 eV (77%) too low, the 5 splittings on the surface 0.29 eV (31%) too low and the 3 recombinations 0.28 eV (22%) too high. In rev-vdW-DF2, 29 differences between them of over 0.2 eV (0.87 on average) were 58% off, and 86% had the right sign. So rev-vdW-DF2 missed our pass mark (0.2 eV and 25%, with differences under 50% off and 85% right in sign). RPBE met it. Trends between faces are barely tested. No measured case had a halogen, a precursor or a large ligand, or was on Mo or a silicide.", "In all 26 whole reactions that were checked against tabulated enthalpies (of metal halides, carbonyls and RuO₄), all four methods put the way from the gaseous precursor to the film too far uphill, by a mean 1.6 to 1.9 eV a molecule (47% to 57% of the mean size). Their spread doesn't show this error, and how it's shared among the steps is unknown.", "That check is of clean faces. Among spectators only two values were checked, water's binding among O on Ru and CO's barrier to burning among O on Rh (with 0.44 of a layer, against the measured 0.5), and the mean absolute error was 0.18 eV (20% of the mean size) in rev-vdW-DF2, 0.33 (37%) in r²SCAN+rVV10, 0.18 (21%) in optB88-vdW and 0.27 (30%) in RPBE. These are too few for a pass.", "A lower arrangement may exist. A fragment that is no step's reactant has seldom had such a start.", "Of 161 random states and tops on covered faces, a search twice as long from another seed found one lower by over 0.1 eV for 29 (18%), by 1.12 eV at most, and only a higher one for 25. It found one for 1 of the 2 that had none.", "In 14 random cases with no spin in the narrower cells, VASP's r²SCAN+rVV10 gave the saddles' heights over their two ends within 0.008 eV of this program's on average (1.0% of their mean size), and 0.04 eV at worst."], "outcome": "The top is a saddle that was converged on DFT's forces, with a negative curvature along its mode. DFT relaxations from its two sides gave the structures before and after it. Those could stop at 0.05 eV/Å, so either may be a shelf and no true minimum.", "top_above_the_reactants_eV": {"covered": {"rev-vdW-DF2": 0.31, "r²SCAN+rVV10": 0.4, "optB88-vdW": 0.23, "RPBE": 0.25, "range": "0.17 eV, 57% of their mean size (0.17 eV without RPBE)"}, "clean": {"rev-vdW-DF2": 0.0, "r²SCAN+rVV10": -0.01, "optB88-vdW": 0.0, "RPBE": 0.0}}, "top_above_the_free_molecule_eV": {"covered": {"rev-vdW-DF2": -2.53, "r²SCAN+rVV10": -2.75, "optB88-vdW": -2.29, "RPBE": 0.92, "range": "3.67 eV, 173% of their mean size (0.46 eV without RPBE)", "signs": "differ, but only by RPBE's"}, "clean": {"rev-vdW-DF2": -7.03, "r²SCAN+rVV10": -7.65, "optB88-vdW": -6.9, "RPBE": -4.84}}, "rise_of_the_top_from_the_clean_face_eV": {"rev-vdW-DF2": 4.5, "r²SCAN+rVV10": 4.9, "optB88-vdW": 4.61, "RPBE": 5.76, "range": "1.26 eV, 25% of their mean size (0.40 eV without RPBE)", "signs": "agree"}, "entrance": "PET-MAD pressed the molecule through the layer onto the slab and lifted it off in several ways, and DFT relaxed only the highest point of the lowest one or two, with the height of its centre held and springs that keep its bonds from stretching far, which can raise it. A point whose layer then moved by over 0.8 Å is passed over, so the easiest way in may be lower. It lay 4.8 Å from the slab, and at -0.91 eV against the free molecule in rev-vdW-DF2. So no clear barrier over the gas was seen, but the potential may hide one further in.", "rates": {"about": "By transition-state theory, at kT/h over the highest in free energy of the top and the two sides, with no tunnelling, diffusion or count of equivalent paths. Where two fragments meet, a constant is per site, and is to be multiplied by both coverages. The adsorbate's atoms vibrate harmonically on a rigid slab, with imaginary modes and those under 50 cm⁻¹ raised to that, which understates the entropy of what is loosely bound. They leave out the layer's own vibrations and the entropy of its arrangements. The products apart have no energy here, so no rise to them is counted.", "°C": [200, 300, 400], "forward": {"rev-vdW-DF2_zero_point_change_to_the_top_eV": -0.01, "rev-vdW-DF2_prefactor_over_the_top_at_300_°C_per_s": "4.1e+12", "log10_rate_constant_per_s": {"rev-vdW-DF2": [9.4, 9.9, 10.4], "r²SCAN+rVV10": [8.5, 9.2, 9.7], "optB88-vdW": [10.3, 10.7, 11.0], "RPBE": [10.1, 10.5, 10.9], "range": [1.8, 1.5, 1.3], "range_without_RPBE": [1.8, 1.5, 1.3]}}, "from_the_gas": {"about": "Of an ideal gas that is trapped at every collision, and then either leaves or takes this step, on 15 sites a nm². It assumes a free way to where the path begins, which may be a ready hole in the layer, so the real chance may be orders of magnitude lower.", "collisions_per_site_and_s_at_10_Pa": [4900.0, 4400.0, 4100.0], "log10_chance_per_collision_if_the_way_in_is_free": {"rev-vdW-DF2": [0.0, 0.0, 0.0], "r²SCAN+rVV10": [0.0, 0.0, 0.0], "optB88-vdW": [0.0, 0.0, 0.0], "RPBE": [-18.3, -16.4, -15.1], "range": [18.3, 16.4, 15.1], "range_without_RPBE": [0.0, 0.0, 0.0]}}}, "in_rev-vdW-DF2": {"apart": {"MoCl5*": "Mo to 4 Mo; Cl to 1 Mo; Cl to 3 Mo; Cl to 2 Mo (×2)", "MoCl4*": "Mo to 6 Mo; Cl to 2 Mo (×2); Cl to 1 Mo"}, "along_the_path": {"before": {"eV_against_the_top_on_the_structures_mesh": -0.13, "parting_Mo1–Cl2_Å": 2.5, "bonded": "Mo to 6 Mo; Cl to 2 Mo (×2); Cl to 1 Mo; Cl to 3 Mo"}, "top": {"eV_against_the_top_on_the_structures_mesh": 0.0, "parting_Mo1–Cl2_Å": 3.0, "bonded": "Mo to 6 Mo; Cl to 2 Mo (×2); Cl to 1 Mo; Cl to 3 Mo"}, "after": {"eV_against_the_top_on_the_structures_mesh": -0.69, "parting_Mo1–Cl2_Å": 3.85, "bonded": "Mo to 6 Mo; Cl to 3 Mo (×2); Cl to 1 Mo; Cl to 2 Mo"}}, "at_the_top": {"bonds_to_the_slab_Å": {"Mo1–Mo(s)": [2.71, 2.76, 2.87, 3.06, 3.12, 3.3], "Cl2–Mo(s)": [2.35, 2.44], "Cl3–Mo(s)": [2.48], "Cl5–Mo(s)": [2.46, 2.97], "Cl6–Mo(s)": [2.46, 2.47, 2.74]}, "own_bonds_Å": {"Mo1–Cl3": 2.37, "Mo1–Cl4": 2.51, "Mo1–Cl5": 2.46, "Mo1–Cl6": 2.38}, "bader_charge_e": -1.86, "bader_charges_e": {"Mo1": 0.89, "Cl2": -0.51, "Cl3": -0.55, "Cl4": -0.58, "Cl5": -0.54, "Cl6": -0.57}, "work_function_eV": {"the_layer_alone": 3.82, "with_it": 4.86}, "wavenumbers_cm-1": "65i 82 104 123 131 153 165 171 222 227 229 253 259 268 279 319 325 354", "to_the_nearest_spectators_Å": ["Cl5–H(l) 2.31", "Cl6–H(l) 2.39", "Cl6–H(l) 2.42"], "structure_Å": "Mo1 0.00 0.00 0.90; Cl2 -2.33 -1.56 1.98; Cl3 -0.85 2.12 1.55; Cl4 0.02 -0.36 3.39; Cl5 2.25 0.71 1.61; Cl6 1.21 -2.05 0.92; Mo(s) -1.08 0.15 -1.58; Mo(s) 1.00 -1.70 -1.51; Mo(s) 1.97 0.83 -0.84; Mo(s) -0.09 2.56 -0.77; Mo(s) -3.14 -0.52 0.03; Mo(s) -1.07 -2.54 0.13; Mo(s) 2.88 3.12 0.00; Mo(s) 0.65 -4.65 0.26; H(l) 2.19 2.93 2.25; H(l) 2.13 -3.83 2.22; H(l) 3.61 -1.73 0.96"}}, "notes": ["On the clean face, the saddle's mode hardly changes the reacting Mo–Cl distance, so it's mainly another motion, such as a turn, a slide or an approach to the slab.", "In RPBE the reactant lies above the free molecule at this structure, so barriers and rates from that state mean little there."], "doubts": ["Some of these results are doubtful; see the notes after them."], "notes_on_the_results": {"doubts": ["In rev-vdW-DF2 2 of 6 starts of MoCl5* on the clean face didn't stay as they were. The lowest of those became MoCl* + 4 Cl*, 2.03 eV below the given state, which may be short-lived.", "On PET-MAD 99 of 112 starts of MoCl5* on the clean face broke up, so it may split as it lands. Its state is only the lowest that stayed whole.", "In rev-vdW-DF2 1 of 5 starts of MoCl4* didn't stay as they were. The lowest of those became MoCl3* + Cl*, 0.22 eV below the given state, which may be short-lived.", "In rev-vdW-DF2 1 of 5 starts of MoCl4* on the clean face didn't stay as they were. The lowest of those became MoCl2* + 2 Cl*, 1.58 eV below the given state, which may be short-lived.", "On PET-MAD 82 of 112 starts of MoCl4* on the clean face broke up, so it may split as it lands. Its state is only the lowest that stayed whole."]}, "run_times": ["a search for a fragment's layers with the learned potential PET-MAD (138 atoms): 4,027 s on 16 vCPUs (AMD EPYC).", "anneals by molecular dynamics, and relaxations with a learned potential, and not DFT (98 atoms): 57 s on one shared H100.", "relaxations with a learned potential, and not DFT (98 atoms): 3 s on one shared H100.", "rev-vdW-DF2 relaxation of a slab in our DFT code, 5 runs (98 atoms): 101 to 160 s each on 16 vCPUs (AMD EPYC).", "rev-vdW-DF2 single point on a slab in our DFT code, with a search for lower electronic states, 3 runs (98 to 104 atoms): 35 to 849 s each on 16 vCPUs (AMD EPYC, Intel Xeon).", "a search for a fragment's poses with the learned potential PET-MAD (72 atoms): 1,555 s on 16 vCPUs (AMD EPYC).", "a search for a step's saddles with the learned potential PET-MAD, 3 runs (72 to 104 atoms): 699 to 2,608 s each on 16 vCPUs (AMD EPYC, Intel Xeon).", "a search for a fragment's poses among spectators with the learned potential PET-MAD (104 atoms): 1,337 s on 16 vCPUs (Intel Xeon).", "rev-vdW-DF2 search for a saddle and its ends in our DFT code, with the learned potential PET-MAD choosing the steps, 3 runs (104 atoms): 741 to 3,044 s each on 16 vCPUs (AMD EPYC, Intel Xeon).", "r²SCAN+rVV10 single point on a slab in our DFT code, with a search for lower electronic states, 2 runs (98 to 104 atoms): 221 to 262 s each on 16 vCPUs (AMD EPYC, Intel Xeon).", "optB88-vdW single point on a slab in our DFT code, with a search for lower electronic states, 2 runs (98 to 104 atoms): 70 to 98 s each on 16 vCPUs (AMD EPYC).", "RPBE single point on a slab in our DFT code, with a search for lower electronic states, 2 runs (98 to 104 atoms): 78 to 99 s each on 16 vCPUs (AMD EPYC, Intel Xeon).", "rev-vdW-DF2 force constants of an adsorbate by finite differences in our DFT code (104 atoms): 769 s on 16 vCPUs (Intel Xeon)."]}